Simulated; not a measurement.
{"formula": "SrC2", "space_group": "I4/mmm", "property": "relaxed structure and ground state", "method": {"name": "LDA", "program": "dft", "in_general": "The crystal is relaxed with density functional theory in a plane-wave PAW code, using LDA, the local density approximation, with spin. DFT starts from a learned potential's guess (PET-MAD or PET-OMat) where that lies near the starting structure, and from the starting structure too where the guess goes far. A few collinear magnetic orders are tried wherever a moment survives, and the relaxation keeps the starting symmetry unless such an order lowers it. All this is at 0 K, for perfectly ordered crystals, without zero-point energy, spin–orbit coupling, a Hubbard U or long-range dispersion forces.", "caveats": ["Its PAW files were made for PBE, and in tests two programs' LDA formation energies typically differed by 0.01 eV per atom, and by 0.02 in oxides."]}, "structure": {"cell": {"a": 3.992, "c": 6.684}, "sites": [["Sr", "2a", 0, 0, 0], ["C", "4e", 0, 0, 0.4064]], "relaxed_in": "LDA", "starting_structure": "a calculated one from the Materials Project", "before_relaxation": {"space_group": "I4/mmm", "cell": {"a": 4.098, "c": 6.813}, "sites": [["Sr", "2a", 0, 0, 0], ["C", "4e", 0, 0, 0.4079]]}}, "values": {"volume_Å3_per_atom": 17.75, "density_g_per_cm3": 3.48, "formation_energy_eV_per_atom": 0.114, "band_gap_eV": 1.27, "least_direct_gap_eV": 2.16, "magnetic_order": "none"}, "notes_on_the_results": {"notes": ["Relaxed SrC₂: space group I4/mmm, 3 atoms in the primitive cell, 17.75 Å³ per atom, 3.48 g/cm³", "Neighbours: Sr has 10 C (2 at 2.72 and 8 at 2.89 Å). C has 1 C at 1.25 Å and 5 Sr (1 at 2.72 and 4 at 2.89 Å). The shortest Sr–Sr distance is 3.99 Å.", "Formation energy: 0.114 eV per atom, from fcc Sr (space group Fm-3m) and graphite (space group P6_3/mmc).", "Magnetism: no moments survive from a start with parallel spins.", "Band gap (LDA): 1.27 eV, indirect, from a point near k = (0, 0, 0.75) to the zone-boundary point k = (0.5, 0.5, 0). The least direct gap is 2.16 eV, at the zone-boundary point k = (0.5, 0.5, 0). Here k is in the reciprocal axes of the conventional cell."]}, "run_times": {"this_calculation": ["LDA single point, 2 runs (3 atoms): 2 s (800 k-points) and 3 s (200 k-points, spin-polarised) on 4 vCPUs (Intel Xeon).", "LDA relaxation (3 atoms, 200 k-points, 6 steps): 3 s on 4 vCPUs (Intel Xeon).", "LDA single point with band energies, 3 runs (3 atoms, 200 k-points): from 1 s (bands at 38 k-points) to 3 s (bands at 113 k-points) on 4 vCPUs (Intel Xeon), summing to 6 s.", "Together these used 56 vCPU-seconds."]}}